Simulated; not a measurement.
{"step": "NBN* → BN* + N*", "face": "Mo(110)", "about": "Part of a survey of atoms and small clusters of C, B, Si and P, some with N or O, which a precursor or co-reactant might leave in the thermal atomic layer deposition of Mo on itself. The slab was cut from the crystal at rev-vdW-DF2's lattice (a = 3.149 Å), and is 6.7 Å thick, with its lowest 50% of atoms held. In rev-vdW-DF2's tests of this slab with Cl, CO and an adatom, a finer k-mesh than the energies' moved an energy of adsorption by up to 0.03 eV (1.5%), a wider cell (where the site was the same) by 0.02 eV (0.8%), and more held layers by 0.02 eV (0.9%), where the percentages are of those energies' mean size. ", "method": "Plane-wave PAW DFT in our DFT code. rev-vdW-DF2 made the structures and vibrations, from starts that learned potentials proposed, and r²SCAN+rVV10, optB88-vdW and RPBE are single points on those structures. optB88-vdW is close kin to rev-vdW-DF2, so their agreement shows little, and RPBE has no dispersion, so it binds large fragments too weakly. A star marks what is adsorbed. Each fragment is alone in its cell on a clean face, where a film that grows is crowded and rough. Energies are electronic, with no zero-point energy unless they say so. The slab is Mo64, with its lowest 32 atoms held, in a cell of 1.12 nm² by 22.5 Å, with a dipole correction. Its k-mesh is 2×2 shifted for structures and 3×3 for energies, which are extrapolated from a Gaussian smearing of 0.2 eV. Each energy had a search for lower electronic states. rev-vdW-DF2's also tested for a magnet, and the other methods have spin only where it found one. Wavenumbers are with the slab held still, so by the reduced mass the stretch of a bond to one of its atoms is too low, by up to about half where that atom is much the lighter. Reactants and products are each at their lowest found, and apart, from runs that aren't among those timed here. Atoms count as bonded within 1.22 times the sum of their covalent radii plus 0.1 Å, and hollows of different stacking aren't told apart.", "search": "The learned potential PET-MAD began 18 scans and 40 guesses with the bonds half made, and refined the lowest, which it also tried at 24 other places. Another learned potential climbed from 32 copies of the lowest tops. DFT tried 2 of the lowest paths, and a lower one may exist. Moves between sites and conformers are taken to be faster than the step. One calculator jumped between all these structures, which is the likely cause of any warning on its trajectory's energy.", "known_errors": ["Against 15 barriers of small molecules on Ru, Rh, Ir and NiAl, derived from measurements (three are those of functionals that match molecular beams, one of them RPBE), the mean absolute error was 0.41 eV (46% of the mean size) in rev-vdW-DF2, 0.50 (55%) in r²SCAN+rVV10, 0.35 (39%) in optB88-vdW and 0.16 (18%) in RPBE. On average rev-vdW-DF2 put the 7 from the gas 0.56 eV (77%) too low, the 5 splittings on the surface 0.29 eV (31%) too low and the 3 recombinations 0.28 eV (22%) too high. In rev-vdW-DF2, 29 differences between them of over 0.2 eV (0.87 on average) were 58% off, and 86% had the right sign. So rev-vdW-DF2 missed our pass mark (0.2 eV and 25%, with differences under 50% off and 85% right in sign). RPBE met it. Trends between faces are barely tested. No measured case had a halogen, a precursor or a large ligand, or was on Mo or a silicide.", "No measured case had B, Si, P, a bare cluster or a C–C scission, and the error in an energy of formation grows with each atom.", "A random 162 steps were searched again on PET-MAD alone, about three times as hard and from another seed. In rev-vdW-DF2 its top was over 0.1 eV lower (about 14% of a typical barrier) in 24, and that much higher in 11. Only 10 of the lower ones were converged saddles that lead to the products, and those were at most 0.5 eV lower.", "As a test of the program alone, VASP made r²SCAN+rVV10 single points on the same structures for 1099 steps of smaller fragments without spin. Its barriers differed from our DFT code's by a mean 0.004 eV (0.6% of their mean size), and by at most 0.03."], "outcome": "The top is a saddle that was converged on DFT's forces, with a negative curvature along its mode. DFT relaxations from its two sides gave the structures before and after it. Those could stop at 0.05 eV/Å, so either may be a shelf and no true minimum.", "top_above_the_reactants_eV": {"rev-vdW-DF2": 1.0, "r²SCAN+rVV10": 1.04, "optB88-vdW": 0.98, "RPBE": 0.96, "range": "0.08 eV, 8% of their mean size (0.06 eV without RPBE)"}, "reaction_energy_eV": {"rev-vdW-DF2": -0.2, "r²SCAN+rVV10": -0.27, "optB88-vdW": -0.24, "RPBE": -0.28, "range": "0.08 eV, 32% of their mean size (0.07 eV without RPBE)", "signs": "agree"}, "rates": {"about": "By transition-state theory, at kT/h over the highest in free energy of the top and the two sides, with no tunnelling, diffusion or count of equivalent paths. Where two fragments meet, a constant is per site, and is to be multiplied by both coverages. The adsorbate's atoms vibrate harmonically on a rigid slab, with imaginary modes and those under 50 cm⁻¹ raised to that, which understates the entropy of what is loosely bound.", "°C": [200, 300, 400], "forward": {"rev-vdW-DF2_zero_point_change_to_the_top_eV": -0.06, "rev-vdW-DF2_prefactor_over_the_top_at_300_°C_per_s": "1.2e+13", "log10_rate_constant_per_s": {"rev-vdW-DF2": [2.9, 4.8, 6.0], "r²SCAN+rVV10": [2.5, 4.4, 5.7], "optB88-vdW": [3.1, 4.9, 6.2], "RPBE": [3.4, 5.1, 6.4], "range": [0.9, 0.7, 0.7], "range_without_RPBE": [0.6, 0.5, 0.5]}}, "backward": {"rev-vdW-DF2_zero_point_change_to_the_top_eV": -0.03, "rev-vdW-DF2_prefactor_over_the_top_at_300_°C_per_s": "8.4e+12", "log10_rate_constant_per_s": {"rev-vdW-DF2": [0.4, 2.6, 4.2], "r²SCAN+rVV10": [-0.8, 1.6, 3.4], "optB88-vdW": [0.1, 2.4, 4.0], "RPBE": [0.0, 2.3, 3.9], "range": [1.2, 1.0, 0.8], "range_without_RPBE": [1.2, 1.0, 0.8]}}}, "in_rev-vdW-DF2": {"apart": {"NBN*": "N to 3 Mo (×2); B to 3 Mo", "BN*": "B to 3 Mo; N to 3 Mo", "N*": "N to 3 Mo"}, "along_the_path": {"before": {"eV_against_the_top_on_the_structures_mesh": -1.01, "parting_N1–B2_Å": 1.44, "bonded": "N to 3 Mo (×2); B to 3 Mo"}, "top": {"eV_against_the_top_on_the_structures_mesh": 0.0, "parting_N1–B2_Å": 2.25, "bonded": "N to 3 Mo (×2); B to 3 Mo"}, "after": {"eV_against_the_top_on_the_structures_mesh": -0.95, "parting_N1–B2_Å": 3.01, "bonded": "N to 3 Mo (×2); B to 3 Mo"}}, "at_the_top": {"bonds_to_the_slab_Å": {"N1–Mo(s)": [1.89, 2.06, 2.18], "B2–Mo(s)": [2.2, 2.23, 2.38], "N3–Mo(s)": [2.05, 2.22, 2.28]}, "own_bonds_Å": {"B2–N3": 1.37}, "bader_charge_e": -2.17, "bader_charges_e": {"N1": -1.15, "B2": 0.71, "N3": -1.73}, "work_function_eV": {"clean": 4.84, "with_it": 4.96}, "d_band_centre_of_the_bonded_atoms_when_clean_eV": -0.21, "largest_move_of_a_slab_atom_Å": 0.19, "wavenumbers_cm-1": "88i 286 330 371 400 432 501 535 1281", "structure_Å": "N1 0.00 0.00 1.22; B2 -0.07 -2.22 1.55; N3 1.12 -2.88 1.42; Mo(s) 0.52 1.42 0.08; Mo(s) 1.48 -1.14 0.09; Mo(s) -1.38 -1.12 0.17; Mo(s) -0.43 -3.79 0.01; Mo(s) 2.40 -3.76 0.09"}}, "run_times": ["a search for a fragment's poses with the learned potential PET-MAD (67 atoms): 240 s on 16 vCPUs (AMD EPYC).", "a search for a step's saddles with the learned potential PET-MAD (67 atoms): 346 s on 16 vCPUs (Intel Xeon).", "rev-vdW-DF2 search for a saddle and its ends in our DFT code, with the learned potential PET-MAD choosing the steps (67 atoms): 1,548 s on 16 vCPUs (Intel Xeon).", "rev-vdW-DF2 relaxation of a slab in our DFT code (64 atoms): 29 s on 16 vCPUs (AMD EPYC).", "rev-vdW-DF2 single point on a slab in our DFT code, with a search for lower electronic states, 3 runs (64 to 67 atoms): 19 to 527 s each on 16 vCPUs (AMD EPYC, Intel Xeon).", "r²SCAN+rVV10 single point on a slab in our DFT code, with a search for lower electronic states, 2 runs (64 to 67 atoms): 123 to 148 s each on 16 vCPUs (AMD EPYC).", "optB88-vdW single point on a slab in our DFT code, with a search for lower electronic states, 2 runs (64 to 67 atoms): 37 to 65 s each on 16 vCPUs (AMD EPYC, Intel Xeon).", "RPBE single point on a slab in our DFT code, with a search for lower electronic states, 2 runs (64 to 67 atoms): 32 to 171 s each on 16 vCPUs (AMD EPYC, Intel Xeon).", "searches for saddles and their ends with a learned potential, and not DFT (67 atoms): 5 s on one shared H100.", "rev-vdW-DF2 force constants of an adsorbate by finite differences in our DFT code (67 atoms): 255 s on 16 vCPUs (AMD EPYC)."]}